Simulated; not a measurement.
{"material": "amorphous SiO₂/largely crystalline HfO₂ with an oxide layer of 50% Ga and 50% Tc", "family": "dipole layers between amorphous silica and largely crystalline hafnia", "design": {"dopant": "Ga", "codopant": "Tc", "share": 50}, "added_cations_1e14_per_cm2": {"Ga": 3.63, "Tc": 3.63}, "method": "Learned potentials made this structure. NEP89 quenched the two films, and PET-MAD relaxed them, and then, with every mass set to 25 u, melted the middle of the stack at 5000 K, held it at 3200 K for 4.5 ps, cooled it to 1400 K in 9 ps and then to 100 K, and relaxed it. r²SCAN at 500 eV (PAW, Γ point, dipole correction) then relaxed it for up to 12 steps, towards 0.12 eV/Å. Atoms tagged 0 stayed where the potentials put them, and those tagged 2 moved as one body. The undoped stacks' and crystalline oxides' values were calculated beforehand in the DFT code, with the same PAW files. A threshold shift is the vacuum step of a blank, which is the same stack with a layer of HfO₂, less this stack's. In trials with Tc alone, no chain of bonds joined the silica to the hafnia in 8 of 11 cells. The shift of such a cell is that of two separate faces with the oxide between them, and not of a bonded gate stack.", "check_against_measurements": "This method missed its check: for six elements, differences between mean shifts were 0.32 V off, where 0.25 was allowed and predicting no change gives 0.44. That supports a large change's direction, and not its size. The other quantities are unchecked. No measured shift was compared for Ga. No measured shift was compared for Tc.", "limits": "There is no silicon channel, gate metal or fixed charge, and the layer was put at the interface by hand. The potentials have no explicit long-range electrostatics. PET-MAD's energies favour large dipoles more than r²SCAN's do, so it probably exaggerates differences between layers. The slab's free faces can set its gap. The melt's height is fixed by an assumed volume for each oxide, which the added thickness mostly repeats.", "note": "This is one small glass. Its step scatters from glass to glass by 0.6 to 1.2 V, depending on the layer, so only the mean of many is a prediction. A state's shares are as the DFT code divides it among the atoms, and another division would give other shares.", "zero_of_the_shifts": "The blank only adds HfO₂ to HfO₂, which should shift nothing, yet its vacuum step lies 0.26 ± 0.05 V from that of the stack with no layer, for an unknown cause. So the zero of these shifts is unsure by about that much, and those from the blank were mostly more negative than the measured ones. This layer's mean shift is negative from the blank and positive from the stack with no layer, so the calculation doesn't show which way it moves a threshold.", "threshold_shift_of_all_cells_V": {"mean": -0.066, "standard_error": 0.079, "cells": 108, "mean_from_the_stack_with_no_layer": 0.228}, "r2SCAN": {"vacuum_step_hafnia_less_silica_eV": -2.005, "slab_gap_eV": 2.262, "highest_filled_state_shares": {"Si": 0.0, "O": 0.95, "Hf": 0.03, "Tc": 0.0, "Ga": 0.02}, "lowest_empty_state_shares": {"Si": 0.0, "O": 0.49, "Hf": 0.02, "Tc": 0.49, "Ga": 0.0}, "threshold_shift_V": 0.21, "largest_force_left_eV_per_angstrom": 0.915, "dopants": {"Ga": {"effective_coordination_number": 3.9, "oxygen_bond_angstrom": 1.855, "share_of_its_oxygens_on_Si": 0.2, "share_of_its_oxygens_on_Hf": 0.73}, "Tc": {"effective_coordination_number": 3.9, "oxygen_bond_angstrom": 1.719, "share_of_its_oxygens_on_Si": 0.0, "share_of_its_oxygens_on_Hf": 0.44}}, "Si_O_Si_bridges": 46, "oxygens_on_one_Si": 4, "O_O_bonds": 0}, "structure_from_the_learned_potentials": {"cell_angstrom": [10.5, 10.5, 30.0], "elements": "Si O O Si O O Si O O O O O O O O O O O Si Si O Si O O O O Si Si O O Si O O Si Si O Si O Si Si O O O O Si Si O O O O O O O Si Si O O O Si Si Si O O Si O O O Si O O O Si O O O O Hf O O O O Hf O O O O Hf O O O O O O Hf O Hf O O Hf O O O O Hf Hf Hf Hf Hf O Hf Hf Hf Hf O Hf Hf Hf O Hf O O O O Hf O Hf O O O O O O O O O O Hf O O Hf O Hf O O O O Tc O O O O O O O O O O Tc O Tc O O Tc Ga O O Ga Ga Ga O O O", "tags": "0010011010001101100100001001101110110010011110000110110111001001011101011112112111121122221212222122122211212111212211221112211122121222112221121111111111111111111111111111", "positions_angstrom": [[9.808, 4.388, 5.796], [6.827, 3.411, 7.59], [10.004, 6.658, 12.212], [0.954, 9.727, 6.243], [6.502, 7.398, 5.248], [4.954, 6.735, 9.612], [3.025, 4.532, 9.0], [2.878, 5.903, 8.152], [8.334, 7.884, 9.543], [0.759, 0.532, 5.258], [5.803, 4.938, 5.799], [9.678, 7.114, 7.251], [5.479, 5.837, 11.987], [4.453, 1.014, 11.212], [9.866, 4.404, 7.411], [3.013, 8.334, 9.045], [10.096, 1.446, 12.056], [4.779, 7.23, 7.085], [6.358, 0.833, 6.232], [8.115, 9.413, 10.096], [8.28, 4.0, 5.402], [10.03, 7.358, 5.688], [0.396, 3.266, 5.303], [7.738, 0.859, 7.13], [6.228, 4.152, 10.161], [0.888, 8.255, 5.562], [6.811, 3.658, 5.993], [10.275, 8.213, 11.908], [2.464, 9.984, 11.067], [4.859, 0.7, 6.948], [10.488, 4.109, 8.873], [3.276, 7.418, 11.506], [4.056, 3.871, 15.385], [3.263, 0.778, 7.382], [5.825, 3.274, 8.871], [3.34, 4.926, 10.565], [3.914, 7.117, 8.428], [10.159, 9.804, 7.265], [5.978, 0.811, 10.664], [6.037, 6.415, 6.443], [4.265, 3.652, 8.409], [0.138, 4.039, 11.94], [6.038, 1.739, 9.342], [1.592, 3.86, 8.782], [4.267, 6.214, 10.999], [0.844, 1.93, 6.108], [7.196, 6.24, 7.601], [6.655, 10.052, 5.25], [10.175, 5.834, 5.122], [1.914, 2.097, 11.035], [10.056, 5.395, 9.796], [2.39, 1.992, 6.671], [0.823, 8.152, 10.664], [2.956, 0.936, 10.576], [7.415, 8.677, 5.645], [8.908, 9.189, 11.532], [10.065, 2.8, 9.771], [3.129, 0.95, 8.969], [9.21, 0.554, 7.777], [8.287, 7.394, 8.02], [0.329, 2.558, 11.221], [6.299, 2.237, 5.387], [8.869, 8.301, 5.0], [2.413, 8.46, 10.567], [10.222, 1.77, 7.308], [8.127, 5.123, 11.6], [6.542, 9.814, 10.215], [6.59, 4.66, 11.668], [7.6, 8.695, 7.287], [8.908, 0.102, 9.312], [2.43, 9.941, 6.911], [9.714, 5.283, 11.401], [8.39, 0.65, 14.199], [3.029, 7.806, 20.926], [6.38, 5.317, 21.329], [6.26, 8.961, 24.988], [6.467, 4.081, 19.593], [9.595, 8.67, 17.477], [2.762, 8.964, 24.99], [0.988, 5.624, 19.373], [1.213, 4.843, 15.15], [5.707, 6.517, 17.205], [4.499, 4.658, 19.818], [4.507, 6.558, 22.986], [8.043, 5.615, 19.306], [9.655, 7.988, 20.652], [4.505, 2.56, 24.562], [9.758, 6.522, 24.947], [1.008, 9.283, 23.177], [2.758, 3.709, 25.0], [9.751, 5.449, 21.32], [6.256, 1.267, 24.933], [4.338, 7.121, 18.787], [2.759, 10.398, 23.457], [1.001, 1.312, 22.977], [6.26, 10.398, 23.46], [4.504, 1.308, 22.977], [2.517, 1.589, 15.266], [9.76, 10.402, 23.463], [9.76, 8.966, 24.995], [3.041, 2.309, 20.264], [4.51, 9.281, 23.171], [8.009, 1.311, 22.981], [4.51, 7.814, 24.567], [1.146, 1.301, 20.764], [7.877, 1.248, 20.84], [1.006, 2.56, 24.567], [2.538, 4.155, 19.701], [6.253, 3.709, 24.99], [10.001, 9.48, 19.209], [8.063, 6.757, 20.944], [9.703, 4.381, 19.472], [8.011, 7.814, 24.568], [6.309, 7.8, 20.678], [6.257, 5.149, 23.466], [2.757, 5.15, 23.473], [1.102, 6.986, 20.839], [5.304, 1.406, 14.76], [1.009, 7.816, 24.572], [9.757, 1.27, 24.938], [2.124, 8.266, 14.606], [2.684, 0.082, 21.37], [6.266, 0.066, 21.406], [9.759, 5.152, 23.473], [8.012, 6.56, 22.985], [4.563, 6.502, 20.789], [9.773, 0.397, 21.267], [8.305, 3.179, 20.45], [8.009, 4.034, 23.18], [8.013, 9.283, 23.175], [6.566, 8.312, 17.929], [2.759, 6.521, 24.943], [1.303, 8.462, 19.367], [2.754, 1.267, 24.928], [1.008, 4.036, 23.185], [6.262, 6.518, 24.938], [6.911, 1.901, 13.71], [7.956, 10.218, 19.472], [4.504, 4.031, 23.175], [8.007, 2.563, 24.567], [9.756, 3.711, 24.999], [4.465, 0.965, 20.791], [2.644, 5.368, 21.349], [1.005, 6.563, 22.989], [8.729, 2.864, 18.057], [6.941, 1.144, 11.89], [3.426, 8.382, 15.635], [6.097, 4.705, 17.756], [4.254, 1.959, 17.38], [7.24, 6.886, 15.961], [1.524, 6.869, 16.875], [7.751, 2.95, 15.403], [10.053, 4.896, 17.346], [3.053, 9.137, 17.177], [0.685, 3.178, 20.165], [10.322, 1.878, 16.025], [2.373, 4.215, 17.618], [8.724, 2.004, 16.521], [0.15, 9.104, 13.194], [1.171, 5.229, 16.77], [4.552, 9.931, 19.451], [5.998, 2.157, 20.032], [4.009, 2.221, 15.722], [3.169, 8.626, 19.101], [4.59, 9.311, 14.871], [4.169, 6.777, 15.9], [6.322, 9.259, 19.502], [9.581, 0.058, 13.026], [8.065, 8.182, 16.824], [6.48, 3.623, 12.872], [0.653, 0.557, 19.038], [8.039, 0.49, 16.863]]}, "structure_after_r2SCAN": {"cell_angstrom": [10.5, 10.5, 30.0], "elements": "Si O O Si O O Si O O O O O O O O O O O Si Si O Si O O O O Si Si O O Si O O Si Si O Si O Si Si O O O O Si Si O O O O O O O Si Si O O O Si Si Si O O Si O O O Si O O O Si O O O O Hf O O O O Hf O O O O Hf O O O O O O Hf O Hf O O Hf O O O O Hf Hf Hf Hf Hf O Hf Hf Hf Hf O Hf Hf Hf O Hf O O O O Hf O Hf O O O O O O O O O O Hf O O Hf O Hf O O O O Tc O O O O O O O O O O Tc O Tc O O Tc Ga O O Ga Ga Ga O O O", "tags": "0010011010001101100100001001101110110010011110000110110111001001011101011112112111121122221212222122122211212111212211221112211122121222112221121111111111111111111111111111", "positions_angstrom": [[9.808, 4.388, 5.796], [6.827, 3.411, 7.59], [10.028, 6.662, 12.209], [0.954, 9.727, 6.243], [6.502, 7.398, 5.248], [4.951, 6.702, 9.61], [3.02, 4.526, 8.989], [2.878, 5.903, 8.152], [8.348, 7.88, 9.543], [0.759, 0.532, 5.258], [5.803, 4.938, 5.799], [9.678, 7.114, 7.251], [5.466, 5.76, 11.989], [4.453, 1.017, 11.189], [9.866, 4.404, 7.411], [3.037, 8.342, 9.046], [10.062, 1.454, 12.08], [4.779, 7.23, 7.085], [6.358, 0.833, 6.232], [8.129, 9.406, 10.098], [8.28, 4.0, 5.402], [10.03, 7.358, 5.688], [0.396, 3.266, 5.303], [7.738, 0.859, 7.13], [6.224, 4.06, 10.199], [0.888, 8.255, 5.562], [6.811, 3.658, 5.993], [10.309, 8.214, 11.895], [2.478, 9.978, 11.068], [4.859, 0.7, 6.948], [10.506, 4.105, 8.864], [3.301, 7.415, 11.502], [4.43, 3.851, 16.064], [3.263, 0.778, 7.382], [5.82, 3.248, 8.863], [3.319, 4.918, 10.557], [3.914, 7.117, 8.428], [10.159, 9.804, 7.265], [5.964, 0.79, 10.618], [6.037, 6.415, 6.443], [4.265, 3.652, 8.409], [0.11, 4.036, 11.95], [6.019, 1.697, 9.285], [1.602, 3.834, 8.754], [4.267, 6.186, 11.0], [0.844, 1.93, 6.108], [7.196, 6.24, 7.601], [6.655, 10.052, 5.25], [10.175, 5.834, 5.122], [1.893, 2.078, 11.045], [10.129, 5.405, 9.788], [2.39, 1.992, 6.671], [0.849, 8.138, 10.648], [2.95, 0.934, 10.574], [7.415, 8.677, 5.645], [8.938, 9.191, 11.528], [10.065, 2.809, 9.776], [3.117, 0.95, 8.968], [9.21, 0.554, 7.777], [8.287, 7.394, 8.02], [0.311, 2.552, 11.234], [6.299, 2.237, 5.387], [8.869, 8.301, 5.0], [2.436, 8.457, 10.565], [10.222, 1.77, 7.308], [8.132, 5.199, 11.489], [6.548, 9.791, 10.212], [6.636, 4.643, 11.666], [7.6, 8.695, 7.287], [8.908, 0.103, 9.315], [2.43, 9.941, 6.911], [9.736, 5.299, 11.377], [8.327, 0.551, 14.164], [2.896, 6.713, 21.43], [6.238, 4.239, 21.792], [6.118, 7.894, 25.482], [6.38, 3.04, 19.905], [9.244, 7.824, 17.92], [2.62, 7.896, 25.484], [0.891, 4.581, 19.878], [0.852, 3.574, 15.708], [5.32, 5.674, 17.442], [4.386, 3.582, 20.242], [4.365, 5.491, 23.48], [7.968, 4.5, 19.853], [9.446, 6.907, 21.11], [4.363, 1.493, 25.056], [9.616, 5.455, 25.441], [0.867, 8.216, 23.671], [2.617, 2.642, 25.494], [9.65, 4.429, 21.866], [6.114, 0.2, 25.427], [4.069, 6.111, 19.215], [2.617, 9.331, 23.951], [0.859, 0.245, 23.471], [6.119, 9.331, 23.954], [4.363, 0.24, 23.47], [2.634, 1.723, 15.811], [9.618, 9.335, 23.957], [9.618, 7.898, 25.489], [2.918, 1.194, 20.608], [4.368, 8.214, 23.665], [7.867, 0.244, 23.475], [4.368, 6.747, 25.061], [1.004, 0.221, 21.241], [7.72, 0.172, 21.335], [0.864, 1.493, 25.061], [2.445, 3.087, 20.181], [6.112, 2.642, 25.484], [9.806, 8.441, 19.687], [7.867, 5.694, 21.437], [9.642, 3.346, 20.168], [7.87, 6.747, 25.061], [6.145, 6.731, 21.117], [6.115, 4.082, 23.96], [2.616, 4.082, 23.966], [0.946, 5.939, 21.348], [5.048, 1.505, 14.441], [0.868, 6.749, 25.066], [9.615, 0.202, 25.432], [1.473, 7.952, 15.433], [2.54, -0.966, 21.872], [6.123, -1.042, 21.896], [9.617, 4.085, 23.967], [7.87, 5.493, 23.479], [4.418, 5.422, 21.217], [9.625, -0.716, 21.765], [8.312, 2.019, 20.878], [7.868, 2.967, 23.674], [7.871, 8.216, 23.668], [6.243, 7.36, 18.383], [2.617, 5.454, 25.437], [1.102, 7.444, 19.944], [2.613, 0.2, 25.422], [0.866, 2.968, 23.679], [6.12, 5.451, 25.432], [6.904, 1.849, 13.662], [7.767, 9.206, 19.914], [4.362, 2.964, 23.669], [7.865, 1.496, 25.061], [9.614, 2.644, 25.493], [4.333, -0.058, 21.307], [2.545, 4.277, 21.84], [0.863, 5.496, 23.483], [7.487, 1.718, 18.477], [6.926, 1.163, 11.834], [2.915, 8.072, 16.27], [5.963, 4.049, 18.273], [4.882, 1.435, 17.331], [6.839, 6.21, 16.256], [1.045, 5.683, 17.322], [7.23, 2.27, 15.789], [9.868, 3.414, 18.048], [2.607, 8.437, 17.95], [0.633, 2.148, 20.81], [9.574, 1.003, 16.804], [2.286, 3.228, 18.084], [7.899, 1.065, 16.901], [0.224, 9.099, 13.168], [0.87, 4.019, 17.308], [4.385, 8.919, 19.994], [5.872, 1.165, 20.672], [4.265, 2.129, 15.927], [2.978, 7.629, 19.696], [3.818, 9.334, 15.595], [3.824, 6.549, 16.212], [6.134, 8.238, 20.001], [9.61, 0.031, 13.049], [7.685, 7.442, 17.223], [6.694, 3.653, 12.934], [0.411, -0.443, 19.521], [7.254, -0.533, 16.759]]}, "run_times": ["melt and quench of 2 cells with the learned potential PET-MAD, 64 runs (172 atoms): 3,094 to 6,171 s each on 4 vCPUs (AMD EPYC, Intel Xeon).", "r²SCAN relaxation, 128 runs (172 atoms): 133 to 1,219 s each on 16 vCPUs (AMD EPYC, Intel Xeon).", "HSE06 single point, 4 runs (172 atoms): 680 to 1,584 s each on 16 vCPUs (AMD EPYC, Intel Xeon)."]}